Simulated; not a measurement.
{"formula": "Ge5TeSe4", "space_group": "C2/m", "property": "Seebeck coefficient against doping and temperature", "of": {"carriers": "holes"}, "method": {"name": "Boltzmann equation at a constant relaxation time, on HSE06's bands with spin–orbit coupling, as our own script fitted them to its levels and r²SCAN's", "program": "The DFT code and BoltzTraP2 26.3.1", "known_error": "In our tests on five undoped semimetals at 300 K, it had the wrong sign in two, and missed the measured coefficients by 8 to 79 μV/K, while it gave another, Fe₂VAl, a false gap of about 1 eV. In later tests with the DFT code on ScAs and WSi₂, whose bands overlap by over 1 eV, it had the right signs, and missed their small coefficients by up to 7 μV/K. In our tests on 16 doped crystals with gaps under 1 eV in r²SCAN, it missed 66 measured coefficients by 20 μV/K in the median, and nine in ten by under 70."}, "notes": ["BoltzTraP2 interpolated the bands from 623 k-points that symmetry leaves distinct, and misses further points near the edges by about 11 meV.", "The undoped values hang on the gap, and the coefficient above all on the assumption that electrons and holes have the same relaxation time. At 300 K they hold only for a perfect crystal, since a real one's defects can outnumber so few carriers.", "Each mass is that of one parabolic band with as many holes and the same conductivity or Seebeck coefficient. Those are of the holes alone, and count the undoped crystal's own among them.", "The values without an axis are for grains of all orientations side by side. In so low a symmetry the axes are the conductivity's principal ones, which are found anew at each doping and temperature.", "While one sign of carrier conducts, the coefficient depends on how the relaxation time changes with energy, and not on its length. The second set of values has scattering in proportion to the density of states, which in doped crystals missed measurements by more, nearly always falling short, and sometimes had the wrong sign.", "Doping only moves the Fermi level in the static crystal's bands, which is crude at 10²¹ per cm³. Phonon drag and polarons are left out, and whether the crystal can be so doped or so heated isn't calculated."], "caution": "Some of these results are doubtful; see the notes after them.", "structure": {"cell": {"a": 13.344, "b": 4.028, "c": 9.889, "beta": 119.41}, "sites": [["Ge", "2a", 0, 0, 0], ["Ge", "4i", 0.2057, 0, 0.8047], ["Ge", "4i", 0.4012, 0, 0.6166], ["Te", "2c", 0, 0, 0.5], ["Se", "4i", 0.2017, 0, 0.2914], ["Se", "4i", 0.406, 0, 0.1058]], "relaxed_in": "r²SCAN", "starting_structure": "a calculated one from the Alexandria database"}, "values": {"net_doping_per_cm3": [1e+18, 1e+19, 1e+20, 1e+21], "seebeck_coefficient_microvolt_per_K": {"300 K": [246, 100, 46, null], "600 K": [300, 187, 102, null], "900 K": [137, 237, 161, null]}, "seebeck_coefficient_with_scattering_by_density_of_states_microvolt_per_K": {"300 K": [162, 42, -10, null], "600 K": [246, 96, -5, null], "900 K": [198, 142, 18, null]}, "seebeck_coefficient_by_axis_microvolt_per_K": {"best conducting": {"300 K": [238, 98, 51, null], "600 K": [299, 188, 106, null], "900 K": [138, 239, 160, null]}, "second": {"300 K": [246, 103, 44, null], "600 K": [296, 189, 101, null], "900 K": [125, 236, 162, null]}, "third": {"300 K": [256, 100, 40, null], "600 K": [307, 185, 97, null], "900 K": [148, 237, 160, null]}}, "conductivity_over_relaxation_time_1e18_per_ohm_m_s": {"300 K": [0.51, 4.3, 25, null], "600 K": [0.49, 3.7, 24, null], "900 K": [1.6, 3.3, 22, null]}, "conductivity_over_relaxation_time_by_axis_1e18_per_ohm_m_s": {"best conducting": {"300 K": [0.6, 4.8, 28, null], "600 K": [0.56, 4.1, 27, null], "900 K": [1.8, 3.8, 25, null]}, "second": {"300 K": [0.48, 4.1, 24, null], "600 K": [0.47, 3.5, 23, null], "900 K": [1.5, 3.2, 21, null]}, "third": {"300 K": [0.46, 4.0, 22, null], "600 K": [0.45, 3.4, 21, null], "900 K": [1.4, 3.0, 19, null]}}, "undoped_seebeck_coefficient_microvolt_per_K": {"300 K": 298, "600 K": 149, "900 K": 98}, "undoped_seebeck_coefficient_with_scattering_by_density_of_states_microvolt_per_K": {"300 K": 499, "600 K": 287, "900 K": 201}, "undoped_seebeck_coefficient_by_axis_microvolt_per_K": {"best conducting": {"300 K": 327, "600 K": 151, "900 K": 100}, "second": {"300 K": 230, "600 K": 120, "900 K": 84}, "third": {"300 K": 338, "600 K": 178, "900 K": 111}}, "undoped_conductivity_over_relaxation_time_1e18_per_ohm_m_s": {"300 K": 0.0029, "600 K": 0.24, "900 K": 1.5}, "undoped_conductivity_over_relaxation_time_by_axis_1e18_per_ohm_m_s": {"best conducting": {"300 K": 0.0033, "600 K": 0.27, "900 K": 1.7}, "second": {"300 K": 0.0028, "600 K": 0.24, "900 K": 1.4}, "third": {"300 K": 0.0025, "600 K": 0.21, "900 K": 1.3}}, "undoped_carriers_of_each_sign_per_cm3": {"300 K": 4000000000000000.0, "600 K": 4.2e+17, "900 K": 3.4e+18}, "fermi_level_below_the_valence_band_top_eV": {"300 K": [0.01, 0.11, 0.32, null], "600 K": [-0.06, 0.07, 0.29, null], "900 K": [-0.08, 0.01, 0.24, null]}, "conductivity_mass_in_electron_masses": {"300 K": [0.055, 0.066, 0.11, null], "600 K": [0.069, 0.077, 0.12, null], "900 K": [0.091, 0.096, 0.13, null]}, "seebeck_mass_in_electron_masses": {"300 K": [0.14, 0.17, 0.33, null], "600 K": [0.18, 0.2, 0.4, null], "900 K": [0.26, 0.28, 0.49, null]}, "highest_power_factor_over_relaxation_time_1e10_W_per_m_K2_s": {"300 K": 23, "600 K": 74, "900 K": 120}, "doping_at_that_power_factor_per_cm3": {"300 K": 4e+20, "600 K": 5e+20, "900 K": 7e+20}, "seebeck_coefficient_at_that_power_factor_microvolt_per_K": {"300 K": 55, "600 K": 91, "900 K": 109}, "with_a_coefficient_of_at_least_100_microvolt_per_K": {"highest_power_factor_over_relaxation_time_1e10_W_per_m_K2_s": {"300 K": 4.4, "600 K": 29}, "doping_at_that_power_factor_per_cm3": {"300 K": 7e+18, "600 K": 1e+20}, "seebeck_coefficient_at_that_power_factor_microvolt_per_K": {"300 K": 119, "600 K": 100}}, "gap_of_these_bands_eV": 0.32}, "ground_state": {"method": "r²SCAN", "program": "dft", "energy_above_hull_meV_per_atom": 104, "magnetic_order": "none"}, "notes_on_the_results": {"notes": ["The bands are r²SCAN's, corrected by a fit to HSE06's own levels at 41 k-points. Near the edges the fit misses a point that is left out of it by about 8 meV, on average.", "The bands have a gap of 0.32 eV, against a gap of 0.13 eV in r²SCAN with spin–orbit coupling. HSE06 was made self-consistent on a thin k-mesh, which can widen a narrow gap by about 0.05 eV.", "Within 0.3 eV of their top, the valence bands have maxima at the zone-boundary point k = (1, 0, −0.5) (one valley), at the zone-boundary point k = (0, 0, 0.5) (one valley, 0.01 eV lower) and at the zone-boundary point k = (0.5, 0.5, −0.5) (2 valleys, 0.03 eV lower). Here k is in the reciprocal axes of the conventional cell. Valleys with a barrier of under 15 meV between them count as one.", "The undoped crystal's own electrons and holes change the coefficient by 10 μV/K or more up to 10¹⁸ per cm³ at 600 K and up to 10¹⁹ at 900 K, and the second set's often at heavier doping and lower temperature too. Those values hang on the gap, and on giving electrons and holes the same relaxation time.", "A null Seebeck coefficient at one doping is where the Fermi level would lie over 0.5 eV beyond the gap, which wasn't calculated.", "The highest power factor is sought among the dopings of 10¹⁷ to 10²¹ per cm³ that give the coefficient the carriers' own sign, and leave the Fermi level within 0.5 eV of the gap. At 300, 600 and 900 K it is still rising at one of those limits. At 300 and 600 K its coefficient is under 100 μV/K in size, so the carriers' own conduction of heat would leave a poor thermoelectric.", "The remaining notes are on the crystal's structure and ground state.", "In r²SCAN, a gap as narrow as this crystal's is often half the real one, or less."]}, "run_times": {"this_property": ["r²SCAN+SOC single point with band energies, 12 runs (10 atoms, 108 k-points): from 16 s (bands at 5 k-points) to 1.9 min (bands at 91 k-points) on 16 vCPUs, summing to 8.9 min.", "Gaussian-process model of a hybrid's correction to the bands, 3 runs: 2 to 3 s each on 4 vCPUs (Intel Xeon), summing to 7 s.", "HSE06+SOC single point with band energies, 3 runs (10 atoms, 24 k-points, light settings): from 95 s to 2.1 min (both of those: bands at 9 k-points) on 16 vCPUs (AMD EPYC), summing to 5.7 min.", "BoltzTraP2, band interpolation and Boltzmann transport (10 atoms, 8 bands, 623 irreducible k-points): 33 s on 4 vCPUs (Intel Xeon).", "BoltzTraP2, band interpolation and search for valleys (10 atoms, 8 bands, 623 irreducible k-points): 26 s on 4 vCPUs (Intel Xeon).", "Together these used 4.0 vCPU-hours."]}}